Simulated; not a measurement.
{"formula": "Na2Mg3(SO4)3(OH)2·4H2O", "space_group": "Cmc2_1", "property": "electric field gradients and quadrupole couplings", "method": {"name": "r²SCAN", "program": "dft", "known_error": "In our tests on 74 crystals, 83 quadrupole couplings of various elements lay typically 10% from the measured ones, and within 25% four times in five, though small ones can be far off."}, "notes": ["The gradients are for atoms at rest. Vzz is the tensor's principal value of largest size. A coupling is the size of eQVzz/h, for the isotope's tabulated quadrupole moment Q (Stone, IAEA, INDC(NDS)-0833, 2021). A site's number counts its element's sites in the structure's order.", "Our tests had no ²H. Where water or a CH₃, NH₃ or NH₄ group turns, a measured coupling is an average, and can be far smaller.", "The remaining notes are on the crystal's structure and ground state.", "The gap in r²SCAN is typically 20 to 30% too narrow, by our tests."], "caution": "Some of these results are doubtful; see the notes after them.", "values": {"sites": {"Na": {"Vzz_1e21_V_per_m2": 1.03, "asymmetry": 0.72, "Vzz_axis": "towards a neighbouring O", "isotope": "23Na", "quadrupole_coupling_size_MHz": 2.6, "highest_NQR_line_MHz": 1.41}, "Mg1": {"Vzz_1e21_V_per_m2": -0.37, "asymmetry": 0.68, "isotope": "25Mg", "quadrupole_coupling_size_MHz": 1.77, "highest_NQR_line_MHz": 0.493}, "Mg2": {"Vzz_1e21_V_per_m2": 0.86, "asymmetry": 0.44, "isotope": "25Mg", "quadrupole_coupling_size_MHz": 4.15, "highest_NQR_line_MHz": 1.2}, "H1": {"Vzz_1e21_V_per_m2": 4.05, "asymmetry": 0.02, "isotope": "2H", "quadrupole_coupling_size_MHz": 0.28, "highest_NQR_line_MHz": 0.211}, "H2": {"Vzz_1e21_V_per_m2": 4.44, "asymmetry": 0.02, "isotope": "2H", "quadrupole_coupling_size_MHz": 0.307, "highest_NQR_line_MHz": 0.231}, "H3": {"Vzz_1e21_V_per_m2": 3.89, "asymmetry": 0.12, "isotope": "2H", "quadrupole_coupling_size_MHz": 0.269, "highest_NQR_line_MHz": 0.21}, "H4": {"Vzz_1e21_V_per_m2": 4.29, "asymmetry": 0.11, "isotope": "2H", "quadrupole_coupling_size_MHz": 0.297, "highest_NQR_line_MHz": 0.23}, "H5": {"Vzz_1e21_V_per_m2": 3.66, "asymmetry": 0.12, "isotope": "2H", "quadrupole_coupling_size_MHz": 0.253, "highest_NQR_line_MHz": 0.198}, "H6": {"Vzz_1e21_V_per_m2": 3.62, "asymmetry": 0.13, "isotope": "2H", "quadrupole_coupling_size_MHz": 0.25, "highest_NQR_line_MHz": 0.196}, "S1": {"Vzz_1e21_V_per_m2": 0.99, "asymmetry": 0.71, "isotope": "33S", "quadrupole_coupling_size_MHz": 1.66, "highest_NQR_line_MHz": 0.896}, "S2": {"Vzz_1e21_V_per_m2": -1.52, "asymmetry": 0.23, "isotope": "33S", "quadrupole_coupling_size_MHz": 2.55, "highest_NQR_line_MHz": 1.29}, "O1": {"Vzz_1e21_V_per_m2": 13.4, "asymmetry": 0.08, "isotope": "17O", "quadrupole_coupling_size_MHz": 8.28, "highest_NQR_line_MHz": 2.48}, "O2": {"Vzz_1e21_V_per_m2": 13.1, "asymmetry": 0.18, "isotope": "17O", "quadrupole_coupling_size_MHz": 8.12, "highest_NQR_line_MHz": 2.42}, "O3": {"Vzz_1e21_V_per_m2": 12.2, "asymmetry": 0.03, "isotope": "17O", "quadrupole_coupling_size_MHz": 7.57, "highest_NQR_line_MHz": 2.27}, "O4": {"Vzz_1e21_V_per_m2": 12.9, "asymmetry": 0.0, "isotope": "17O", "quadrupole_coupling_size_MHz": 7.96, "highest_NQR_line_MHz": 2.39}, "O5": {"Vzz_1e21_V_per_m2": 13.4, "asymmetry": 0.12, "isotope": "17O", "quadrupole_coupling_size_MHz": 8.28, "highest_NQR_line_MHz": 2.48}, "O6": {"Vzz_1e21_V_per_m2": 13.6, "asymmetry": 0.14, "isotope": "17O", "quadrupole_coupling_size_MHz": 8.39, "highest_NQR_line_MHz": 2.51}, "O7": {"Vzz_1e21_V_per_m2": -14.2, "asymmetry": 0.76, "isotope": "17O", "quadrupole_coupling_size_MHz": 8.81, "highest_NQR_line_MHz": 2.43}, "O8": {"Vzz_1e21_V_per_m2": 13.8, "asymmetry": 0.11, "isotope": "17O", "quadrupole_coupling_size_MHz": 8.55, "highest_NQR_line_MHz": 2.56}, "O9": {"Vzz_1e21_V_per_m2": 14.0, "asymmetry": 0.02, "isotope": "17O", "quadrupole_coupling_size_MHz": 8.65, "highest_NQR_line_MHz": 2.6}, "O10": {"Vzz_1e21_V_per_m2": -14.9, "asymmetry": 0.83, "isotope": "17O", "quadrupole_coupling_size_MHz": 9.2, "highest_NQR_line_MHz": 2.5}, "O11": {"Vzz_1e21_V_per_m2": 13.3, "asymmetry": 0.13, "isotope": "17O", "quadrupole_coupling_size_MHz": 8.24, "highest_NQR_line_MHz": 2.46}}}, "structure": {"cell": {"a": 20.384, "b": 7.267, "c": 9.848}, "sites": [["Na", "8b", 0.2826, 0.2183, 0.0443], ["Mg", "4a", 0, 0.2034, 0.2249], ["Mg", "8b", 0.0756, 0.4549, 0.5081], ["H", "4a", 0, 0.1917, 0.4705], ["H", "4a", 0, 0.4606, 0.7185], ["H", "8b", 0.0947, 0.0977, 0.6287], ["H", "8b", 0.1579, 0.1028, 0.9471], ["H", "8b", 0.1003, 0.2608, 0.7261], ["H", "8b", 0.206, -0.0112, 0.859], ["S", "4a", 0, 0.1848, 0.904], ["S", "8b", 0.1545, 0.2976, 0.2334], ["O", "4a", 0, 0.0651, 0.7855], ["O", "4a", 0, 0.076, 0.0302], ["O", "4a", 0, 0.3058, 0.4195], ["O", "4a", 0, 0.4609, 0.1396], ["O", "8b", 0.0594, 0.3044, 0.898], ["O", "8b", 0.1006, 0.1631, 0.2147], ["O", "8b", 0.1073, 0.2265, 0.6315], ["O", "8b", 0.1534, 0.4314, 0.1195], ["O", "8b", 0.1454, 0.3949, 0.3648], ["O", "8b", 0.1986, 0.0353, 0.9507], ["O", "8b", 0.218, 0.2021, 0.2355]], "relaxed_in": "r²SCAN", "starting_structure": "a calculated one from the Materials Project"}, "ground_state": {"method": "r²SCAN", "program": "dft", "energy_above_hull_meV_per_atom": 9, "magnetic_order": "none"}, "notes_on_the_results": {"notes": ["Where the asymmetry is near 1, Vzz's sign and axis say little.", "The remaining notes are on the crystal's structure and ground state.", "The crystal's relaxation moved far from the starting structure."]}, "run_times": {"this_property": ["r²SCAN single point with electric field gradients (72 atoms, 72 k-points): 37 s on 16 vCPUs (AMD EPYC)."]}}